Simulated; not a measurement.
{"material": "HfO2 with Gd on 12.5% of the cation sites, Ge on 6.25% of the cation sites and compensating vacancies on 3.12% of the O sites, stress-free", "series": ["Fluorite oxides with 4 Gd on cation sites, 2 Ge on cation sites and 2 anion vacancies, in a cell of 32 formula units, stress-free: the host changes", "HfO2 with 4 X on cation sites, 2 Ge on cation sites and 2 anion vacancies, in a cell of 32 formula units, stress-free: the element X changes", "HfO2 with 4 Gd on cation sites, 2 X on cation sites and 2 anion vacancies, in a cell of 32 formula units, stress-free: the element X changes", "HfO2 with 2n Gd on cation sites, n Ge on cation sites and n anion vacancies, in a cell of 32 formula units, stress-free: the number n changes"], "method": "Plane-wave PAW DFT in our DFT code, with static nuclei, in a neutral periodic cell of 32 formula units, Hf26Gd4Ge2O62. Structures were searched with the learned potential PET-MAD, which also proposed the steps, and relaxed on r²SCAN+rVV10's forces at the k-point (¼, ¼, ¼). Values in r²SCAN, PBEsol and LDA are each relaxed again in that functional, on its own lattice, and HSE06's are single points on the r²SCAN+rVV10 structures. Energies, gaps and charges are taken on four k-points that include Γ, after a search for lower electronic states, which also tries spin in the main method, and in the others if the gap is narrow. A gap is between the last filled and the first empty level there, a defect's included. The smooth cutoff is centred at 570 eV, or 510 eV in HSE06. The cell's edges are free and its angles held, but for the monoclinic phase's own. The polar phase's long axis is a, its polar and spacer layers alternate along b, and its polar axis is c. Space groups are those of the pure oxides. Each phase was tested for a plateau by relaxing its atoms further, towards 0.001 eV/Å, and then its cell if they moved, and any fall of over 0.5 meV per formula unit was kept. The cations are in one fixed quasi-random arrangement. The 4f shell of Gd is held in the core. Coordinations are Hoppe's effective ones, with their weighted bond lengths. PET-MAD tried each compensating vacancy or guest anion on each site in turn, separately in each stress-free phase. With several such vacancies that reaches only a few of their arrangements, so a phase's lowest one may lie several to tens of meV per formula unit under the one that is given. The search for the tetragonal phase leans against forms in which Hf and Zr lose their eighth bond, and of two searches for a sevenfold phase, one that keeps it whole is preferred to one that half collapses. Two cells' levels are lined up by the mean electrostatic potential at their O atoms. There is no vibrational, surface or interface energy.", "known_errors": ["The checks against measurements give mean differences, for r²SCAN+rVV10 unless another method is named. Our marks were set beforehand. A value's is in brackets, and changes between compositions or stresses have to be within 50% of their size, with 80% going the right way.", "The polar phase's lattice constants, against measured ones of HfO2 with Ce, Y or Zr and of ZrO2: 0.6% off on 16 values (mark 1%). This met our marks.", "The HSE06 gap, against a film of Hf0.5Zr0.5O2: 6% too high on 1 value (mark 10%). This met our marks.", "The tetragonal phase's energy over the monoclinic's at 0 K, against the heats of that change in hot HfO2 and ZrO2: 28% too high on 2 values (mark 30%); the change is 98% off. This missed our marks.", "Whether the dopants with which one lab found a high remanent polarisation (Y, La, Sr, Ba, Nd, Sm and Er) favour polar over monoclinic HfO2, at 6.25%, more than those with a low one (Al, Ga, In, Mg, Co and Ni): 42 of 42 pairs go the right way. This met our marks. The order within either group wasn't tested.", "Which way HfO2's phases move with more Y, Sr, Ba, Mg or Ce, against experiment: 5 of 6 go the right way. This met our marks. The wrong one is Mg's.", "Other dopants weren't checked, nor the effects of vacancies or strain.", "VASP's r²SCAN+rVV10 differs by 6% on 23 energies (of 36 meV per formula unit on average).", "In undoped crystals, on 33 energies (of 47 meV per formula unit on average), the differences from the RPA are 6% for r²SCAN+rVV10, 33% for r²SCAN, 13% for PBEsol, 35% for LDA and 50% for HSE06.", "A doped cell's stress-free phases are searched twice, the second time harder. So a lower form may remain.", "Another quasi-random arrangement of the dopants changed 84 energies between phases by 24% on average, and 28 meV per formula unit at most."], "doubts": ["Some of these results are doubtful; see the notes after them."], "energy_over_the_polar_phase_meV_per_formula_unit": {"monoclinic (P2₁/c)": {"r²SCAN+rVV10": 1.6, "r²SCAN": -13.6, "PBEsol": -17.0, "LDA": -5.5, "HSE06": -22.3, "methods_agree_on_the_sign": "too close to tell"}, "antipolar orthorhombic (Pbca)": {"r²SCAN+rVV10": 2.6, "r²SCAN": 7.6, "PBEsol": 4.5, "LDA": 0.6, "HSE06": 12.5, "methods_agree_on_the_sign": "too close to tell"}, "tetragonal (P4₂/nmc)": {"r²SCAN+rVV10": -42.2, "r²SCAN": -35.6, "PBEsol": -38.7, "LDA": -51.9, "HSE06": -39.1, "methods_agree_on_the_sign": "yes"}}, "lowest_of_these": {"r²SCAN+rVV10": "tetragonal", "r²SCAN": "tetragonal", "PBEsol": "tetragonal", "LDA": "tetragonal", "HSE06": "tetragonal"}, "r²SCAN+rVV10_over_the_polar_phase_in_two_other_quasi_random_arrangements_searched_once_meV_per_formula_unit": [{"monoclinic": -22.4, "antipolar": 3.1, "tetragonal": -66.7, "Pbcn": 96.2}, {"monoclinic": -22.6, "antipolar": -11.9, "tetragonal": -56.3}], "changes": {"from": "HfO2, stress-free", "the monoclinic (P2₁/c) phase's energy over the polar phase's, in meV per formula unit": {"r²SCAN+rVV10": 45.8, "r²SCAN": 48.1, "PBEsol": 43.8, "LDA": 44.1, "HSE06": 47.0, "methods_agree_on_the_sign": "yes"}, "the antipolar orthorhombic (Pbca) phase's energy over the polar phase's, in meV per formula unit": {"r²SCAN+rVV10": 22.4, "r²SCAN": 23.6, "PBEsol": 21.2, "LDA": 19.2, "HSE06": 25.9, "methods_agree_on_the_sign": "yes"}, "the tetragonal (P4₂/nmc) phase's energy over the polar phase's, in meV per formula unit": {"r²SCAN+rVV10": -123.5, "r²SCAN": -118.3, "PBEsol": -114.0, "LDA": -120.2, "HSE06": -116.3, "methods_agree_on_the_sign": "yes"}, "the polar phase's gap, in eV": {"r²SCAN+rVV10": -0.85, "r²SCAN": -0.82, "PBEsol": -1.0, "LDA": -0.98, "HSE06": -0.87, "methods_agree_on_the_sign": "yes"}, "the polar phase's last filled and first empty levels, in eV": {"HSE06": [0.06, -0.82]}}, "phases": {"polar orthorhombic (Pca2₁)": {"search": "PET-MAD relaxed 275 starts, of which 162 kept this phase, and r²SCAN+rVV10 refined 18.", "r²SCAN+rVV10": {"a_b_c_A": [5.237, 5.083, 5.1], "volume_per_cation_site_A3": 33.94, "by_element": {"Gd": {"coordination": 6.7, "bond_A": 2.316, "bader_charge_e": 2.21}, "Hf": {"coordination": 6.4, "bond_A": 2.121, "bader_charge_e": 2.72}, "Ge": {"coordination": 4.5, "bond_A": 1.826, "bader_charge_e": 2.48}, "O": {"coordination": 3.1, "bond_A": 2.099, "bader_charge_e": -1.36}}, "mean_anion_shifts_from_fluorite_A": {"tetragonal_along_a": 0.32, "polar_along_c": 0.235, "antipolar_along_c": 0.251}, "rms_shift_from_the_pure_phase_A": 0.25}, "r²SCAN": {"a_b_c_A": [5.256, 5.096, 5.115]}, "PBEsol": {"a_b_c_A": [5.234, 5.081, 5.097]}, "LDA": {"a_b_c_A": [5.182, 5.04, 5.052]}, "gap_eV": {"r²SCAN+rVV10": 4.13, "r²SCAN": 4.16, "PBEsol": 3.38, "LDA": 3.39, "HSE06": 5.27}, "lowest_sites_found": [{"what": "anion vacancy", "bonded_sites": ["Ge", "Ge", "Hf"], "nearest_dopant_A": 2.0, "nearest_vacancy_A": 5.2}, {"what": "anion vacancy", "bonded_sites": ["Gd", "Hf", "Hf", "Hf"], "nearest_dopant_A": 2.2, "nearest_vacancy_A": 5.2}]}, "monoclinic (P2₁/c)": {"search": "PET-MAD relaxed 171 starts, of which 170 kept this phase, and r²SCAN+rVV10 refined 18.", "r²SCAN+rVV10": {"a_b_c_A": [5.346, 5.167, 5.125], "angles_deg": [90.0, 90.0, 98.2], "volume_per_cation_site_A3": 35.03, "by_element": {"Gd": {"coordination": 6.4, "bond_A": 2.282, "bader_charge_e": 2.2}, "Hf": {"coordination": 6.3, "bond_A": 2.113, "bader_charge_e": 2.71}, "Ge": {"coordination": 5.7, "bond_A": 1.903, "bader_charge_e": 2.55}, "O": {"coordination": 3.2, "bond_A": 2.106, "bader_charge_e": -1.36}}}, "r²SCAN": {"a_b_c_A": [5.363, 5.183, 5.138], "angles_deg": [90.0, 90.0, 98.3]}, "PBEsol": {"a_b_c_A": [5.34, 5.168, 5.135], "angles_deg": [90.0, 90.0, 98.6]}, "LDA": {"a_b_c_A": [5.288, 5.122, 5.094], "angles_deg": [90.0, 90.0, 98.6]}, "gap_eV": {"r²SCAN+rVV10": 4.08, "r²SCAN": 4.15, "PBEsol": 3.62, "LDA": 3.56, "HSE06": 5.23}, "last_filled_and_first_empty_levels'_shifts_from_the_polar_phase_eV": {"HSE06": [-0.03, -0.06]}, "lowest_sites_found": [{"what": "anion vacancy", "bonded_sites": ["Hf", "Hf", "Hf"], "nearest_dopant_A": 3.7, "nearest_vacancy_A": 3.9}, {"what": "anion vacancy", "bonded_sites": ["Gd", "Hf", "Hf"], "nearest_dopant_A": 2.0, "nearest_vacancy_A": 3.9}]}, "antipolar orthorhombic (Pbca)": {"search": "PET-MAD relaxed 187 starts, of which 166 kept this phase, and r²SCAN+rVV10 refined 11.", "r²SCAN+rVV10": {"a_b_c_A": [5.234, 5.035, 5.104], "volume_per_cation_site_A3": 33.62, "by_element": {"Gd": {"coordination": 6.8, "bond_A": 2.306, "bader_charge_e": 2.21}, "Hf": {"coordination": 6.5, "bond_A": 2.124, "bader_charge_e": 2.72}, "Ge": {"coordination": 4.9, "bond_A": 1.862, "bader_charge_e": 2.48}, "O": {"coordination": 3.1, "bond_A": 2.105, "bader_charge_e": -1.36}}}, "r²SCAN": {"a_b_c_A": [5.245, 5.051, 5.12]}, "PBEsol": {"a_b_c_A": [5.232, 5.037, 5.099]}, "LDA": {"a_b_c_A": [5.187, 4.995, 5.047]}, "gap_eV": {"r²SCAN+rVV10": 4.17, "r²SCAN": 4.2, "PBEsol": 3.38, "LDA": 3.23, "HSE06": 5.31}, "last_filled_and_first_empty_levels'_shifts_from_the_polar_phase_eV": {"HSE06": [0.01, 0.05]}, "lowest_sites_found": [{"what": "anion vacancy", "bonded_sites": ["Ge", "Hf", "Hf", "Hf"], "nearest_dopant_A": 2.2, "nearest_vacancy_A": 3.1}, {"what": "anion vacancy", "bonded_sites": ["Ge", "Ge", "Hf"], "nearest_dopant_A": 2.0, "nearest_vacancy_A": 3.1}]}, "tetragonal (P4₂/nmc)": {"search": "PET-MAD relaxed 187 starts, of which 183 kept this phase, and r²SCAN+rVV10 refined 18.", "r²SCAN+rVV10": {"a_b_c_A": [5.131, 5.126, 5.085], "volume_per_cation_site_A3": 33.44, "by_element": {"Gd": {"coordination": 7.6, "bond_A": 2.355, "bader_charge_e": 2.22}, "Hf": {"coordination": 6.6, "bond_A": 2.134, "bader_charge_e": 2.73}, "Ge": {"coordination": 4.0, "bond_A": 1.786, "bader_charge_e": 2.5}, "O": {"coordination": 3.1, "bond_A": 2.11, "bader_charge_e": -1.37}}, "rms_shift_from_the_pure_phase_A": 0.31, "share_of_Hf_and_Zr_with_eight_bonds_of_those_that_vacancies_allow": 0.46}, "r²SCAN": {"a_b_c_A": [5.147, 5.139, 5.099]}, "PBEsol": {"a_b_c_A": [5.125, 5.122, 5.082]}, "LDA": {"a_b_c_A": [5.075, 5.078, 5.037]}, "gap_eV": {"r²SCAN+rVV10": 4.7, "r²SCAN": 4.72, "PBEsol": 4.15, "LDA": 4.15, "HSE06": 5.86}, "last_filled_and_first_empty_levels'_shifts_from_the_polar_phase_eV": {"HSE06": [-0.01, 0.59]}, "lowest_sites_found": [{"what": "anion vacancy", "bonded_sites": ["Hf", "Hf", "Hf", "Hf"], "nearest_dopant_A": 4.1, "nearest_vacancy_A": 6.5}, {"what": "anion vacancy", "bonded_sites": ["Hf", "Hf", "Hf", "Hf"], "nearest_dopant_A": 4.3, "nearest_vacancy_A": 6.5}]}, "non-polar orthorhombic (Pbcn)": {"search": "PET-MAD relaxed 387 starts, of which 114 kept this phase, and r²SCAN+rVV10 refined 8.", "not_found": "In r²SCAN+rVV10 it relaxed to a structure nearer to the polar phase. It ended 0.21 Å rms from the pure polar phase, with 1 atom over 0.7 Å from its sites, and 13% of the way to the antipolar phase. That end lies at +7.3 meV per formula unit from the polar phase."}}, "r²SCAN+rVV10_structure_of_the_polar_phase": {"cell_A": [[10.475, 0.0, 0.0], [0.0, 10.166, 0.0], [0.0, 0.0, 10.199]], "fractional_positions": {"Gd": "0.0114 0.0042 0.0008; 0.4961 0.4917 0.5037; 0.4912 0.7479 0.7519; 0.7423 0.4886 0.2511", "Hf": "0.0069 0.0043 0.4986; 0.0307 0.2810 0.2765; 0.9839 0.2435 0.7442; 0.0217 0.5104 0.9884; 0.0122 0.5129 0.5026; 0.9756 0.7436 0.2488; 0.9775 0.7437 0.7474; 0.2285 0.9986 0.2591; 0.2301 0.0116 0.7473; 0.2624 0.2371 0.9883; 0.2630 0.2340 0.4959; 0.2350 0.5120 0.7441; 0.2700 0.7468 0.9947; 0.2630 0.7445 0.5042; 0.5316 0.0065 0.0101; 0.5035 0.0045 0.5009; 0.4847 0.2378 0.7537; 0.5144 0.5043 0.9944; 0.4847 0.7339 0.2494; 0.7365 0.9876 0.2694; 0.7300 0.0107 0.7454; 0.7716 0.2497 0.9944; 0.7646 0.2383 0.4954; 0.7348 0.5045 0.7474; 0.7639 0.7309 0.9939; 0.7562 0.7339 0.5004", "Ge": "0.2251 0.5602 0.2403; 0.4971 0.2407 0.2572", "O": "0.1505 0.1538 0.1355; 0.1122 0.1343 0.3802; 0.1290 0.1449 0.6228; 0.1223 0.1533 0.8708; 0.1347 0.4230 0.1715; 0.1515 0.3830 0.4186; 0.0701 0.4104 0.6738; 0.1840 0.4055 0.9180; 0.1331 0.6639 0.1236; 0.1121 0.6349 0.3657; 0.1244 0.6478 0.6196; 0.1170 0.6425 0.8694; 0.0582 0.9171 0.1959; 0.1682 0.9000 0.4287; 0.0592 0.9124 0.6779; 0.1826 0.9036 0.9182; 0.4123 0.1458 0.1347; 0.3527 0.0837 0.3880; 0.3787 0.1147 0.6293; 0.3652 0.0994 0.8821; 0.4021 0.3280 0.3705; 0.3277 0.3553 0.6487; 0.4236 0.3405 0.9244; 0.3714 0.5863 0.1296; 0.3439 0.6081 0.3628; 0.3643 0.6137 0.6262; 0.3649 0.6030 0.8812; 0.3141 0.8397 0.1807; 0.4311 0.8308 0.4305; 0.3111 0.8568 0.6657; 0.4343 0.8448 0.9533; 0.7020 0.1012 0.1095; 0.5999 0.1358 0.3540; 0.6296 0.1530 0.6158; 0.6149 0.1453 0.8762; 0.5726 0.3634 0.1605; 0.6641 0.3832 0.4255; 0.5694 0.4042 0.7015; 0.6845 0.4092 0.9342; 0.6204 0.6359 0.1213; 0.6142 0.6478 0.3730; 0.6383 0.6331 0.6237; 0.6247 0.6318 0.8786; 0.5647 0.9065 0.1877; 0.6724 0.9108 0.4420; 0.5629 0.9334 0.6788; 0.6781 0.8991 0.9174; 0.8656 0.1121 0.3631; 0.8798 0.1041 0.6218; 0.8621 0.1160 0.8731; 0.8753 0.3113 0.1561; 0.9132 0.3610 0.4145; 0.8216 0.3412 0.6664; 0.9358 0.3488 0.9123; 0.8942 0.6037 0.1194; 0.8695 0.6160 0.3795; 0.8802 0.6069 0.6249; 0.8694 0.5981 0.8717; 0.8157 0.8391 0.1660; 0.9127 0.8521 0.4158; 0.8110 0.8413 0.6751; 0.9243 0.8280 0.9209"}}, "notes_on_the_results": {"doubts": ["Of two searches for the stress-free monoclinic phase, before any neutral vacancy was added, the less distorted cell was kept, which lay 19% of the way to another phase or variant. The other, at 39%, was 5 meV per formula unit lower in r²SCAN+rVV10.", "Of two searches for the stress-free antipolar phase, before any neutral vacancy was added, the less distorted cell was kept, which lay 13% of the way to another phase or variant. The other, at 32%, was 3 meV per formula unit lower in r²SCAN+rVV10.", "The cell that is listed as tetragonal is so only on average. It has distorted with the cell's own period, and only 46% of the Hf and Zr that could have eight bonds keep them. An undistorted tetragonal phase would lie higher."]}, "run_times": ["one phase's search with PET-MAD, and its r²SCAN+rVV10 relaxations in our DFT code, 20 runs (94 atoms): 655 to 9,944 s each on 8 vCPUs (AMD EPYC, Intel Xeon).", "tighter r²SCAN+rVV10 relaxations of the phases in our DFT code, 13 runs (94 atoms): 68 to 258 s each on 8 vCPUs (AMD EPYC, Intel Xeon).", "r²SCAN+rVV10 single points in our DFT code, with a search for lower electronic states and Bader charges (94 atoms): 2,576 s on 8 vCPUs (Intel Xeon).", "the phases, bands and saddle relaxed again in r²SCAN, in our DFT code, with steps from PET-MAD (94 atoms): 1,188 s on 8 vCPUs (AMD EPYC).", "tighter r²SCAN relaxations of the phases in our DFT code (94 atoms): 228 s on 8 vCPUs (AMD EPYC).", "r²SCAN single points in our DFT code, with a search for lower electronic states (94 atoms): 590 s on 8 vCPUs (AMD EPYC).", "the phases, bands and saddle relaxed again in PBEsol, in our DFT code, with steps from PET-MAD (94 atoms): 984 s on 8 vCPUs (Intel Xeon).", "tighter PBEsol relaxations of the phases in our DFT code (94 atoms): 359 s on 8 vCPUs (AMD EPYC).", "PBEsol single points in our DFT code, with a search for lower electronic states (94 atoms): 1,131 s on 8 vCPUs (Intel Xeon).", "the phases, bands and saddle relaxed again in LDA, in our DFT code, with steps from PET-MAD (94 atoms): 837 s on 8 vCPUs (AMD EPYC).", "tighter LDA relaxations of the phases in our DFT code (94 atoms): 166 s on 8 vCPUs (AMD EPYC).", "LDA single points in our DFT code, with a search for lower electronic states (94 atoms): 294 s on 8 vCPUs (AMD EPYC).", "HSE06 single points in our DFT code, with a search for lower electronic states (94 atoms): 2,340 s on 16 vCPUs (AMD EPYC).", "r²SCAN+rVV10 single points in our DFT code, with a search for lower electronic states, 2 runs (94 atoms): 288 to 380 s each on 8 vCPUs (AMD EPYC, Intel Xeon)."]}